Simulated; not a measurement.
{"material": "amorphous Zr₆₇Hf₂₅Ta₈ oxide", "nominal_atomic_percent": {"Hf": 8.22, "O": 67.11, "Ta": 2.63, "Zr": 22.04}, "how_its_cells_were_made": "The learned potential PET-MAD-S 1.6 cooled 6 melts of about 99 atoms (starting temperature 3900 to 4300 K) at 85 to 270 K/ps, with its pressure corrected to DFT's, to 45% of their starting temperature, and then to 300 K in a few ps. VASP, in r²SCAN+rVV10 without spin, then relaxed each glass's atoms and volume at 0 K. Springs kept the hot anions from pairing. So fast a quench leaves more disorder than a real glass has, and the composition may really crystallise or unmix.", "cell": "Number 3 of 6. One cell's values scatter about the glass's.", "atoms_in_the_cell": {"Hf": 8, "O": 65, "Ta": 2, "Zr": 22}, "structure": {"method": "A learned potential's quench, last relaxed in r²SCAN+rVV10 by our DFT code.", "cubic_cell_side_angstrom": 10.508, "positions_angstrom": {"Hf": [[9.43, 9.09, 2.55], [1.43, 6.76, 2.78], [7.47, 10.08, 5.06], [6.46, 3.24, 6.17], [2.68, 2.61, 6.69], [2.22, 9.73, 1.73], [4.4, 1.4, 4.07], [1.12, 7.64, 9.85]], "O": [[1.05, 3.31, 7.82], [8.4, 1.79, 10.29], [0.01, 5.56, 5.85], [3.39, 6.87, 6.66], [2.17, 6.61, 4.56], [5.38, 5.0, 6.35], [6.3, 1.62, 2.48], [7.46, 1.68, 5.07], [7.18, 10.15, 9.13], [9.73, 8.05, 9.34], [6.27, 9.99, 6.78], [5.02, 5.34, 3.06], [8.58, 4.26, 8.47], [1.59, 0.8, 7.02], [8.5, 3.45, 2.58], [4.62, 1.8, 6.42], [8.96, 0.92, 2.16], [2.71, 9.25, 5.44], [7.71, 5.66, 3.48], [5.71, 3.83, 1.12], [0.86, 9.91, 3.19], [3.93, 0.05, 2.46], [8.52, 9.7, 0.74], [2.51, 9.11, 10.34], [7.41, 9.26, 3.14], [8.14, 4.23, 5.63], [0.53, 2.16, 2.67], [0.66, 8.3, 1.37], [0.26, 5.94, 0.32], [0.14, 2.78, 5.18], [5.53, 7.23, 1.32], [9.93, 7.21, 3.48], [1.55, 8.57, 8.05], [7.3, 7.09, 9.35], [3.52, 2.64, 2.6], [0.12, 0.39, 9.5], [0.74, 6.02, 8.36], [8.66, 6.6, 7.26], [8.58, 7.33, 1.45], [9.4, 0.02, 4.49], [2.52, 1.55, 4.72], [6.48, 2.56, 8.04], [3.57, 1.53, 9.05], [2.03, 1.02, 0.65], [3.15, 8.02, 2.39], [3.31, 4.22, 7.94], [5.4, 3.19, 4.43], [2.64, 5.24, 2.21], [2.77, 4.06, 5.21], [7.63, 8.08, 5.51], [5.63, 5.03, 9.53], [0.41, 3.36, 10.48], [5.34, 10.11, 4.51], [3.08, 6.26, 9.82], [8.17, 4.92, 0.36], [5.91, 9.78, 1.04], [0.37, 4.91, 3.04], [3.27, 3.78, 0.15], [4.93, 7.57, 4.51], [5.62, 7.57, 7.53], [8.85, 9.86, 7.11], [9.11, 1.93, 7.49], [4.0, 9.81, 7.96], [0.14, 8.45, 5.68], [5.85, 1.62, 10.33]], "Ta": [[8.95, 0.51, 8.58], [7.21, 0.69, 1.09]], "Zr": [[2.2, 10.44, 8.8], [1.8, 3.47, 3.47], [10.48, 1.71, 0.75], [9.14, 6.09, 9.33], [4.51, 5.88, 8.13], [5.07, 8.75, 2.83], [7.14, 8.16, 0.45], [6.52, 3.93, 2.93], [9.2, 5.45, 2.04], [4.08, 5.71, 4.84], [4.36, 5.47, 1.05], [3.94, 2.05, 0.68], [9.87, 3.84, 6.86], [9.23, 2.07, 3.93], [1.03, 10.23, 5.29], [7.03, 3.59, 9.79], [4.52, 8.78, 6.2], [1.76, 4.48, 9.41], [1.31, 7.13, 6.5], [5.4, 0.76, 8.27], [8.76, 6.41, 5.15], [7.56, 8.26, 7.63]]}}, "density": {"method": "The volume that VASP's r²SCAN+rVV10 gave after the learned potential's quench.", "known_error": "It was 4% from the measured density (root mean square) in 45 oxide glasses and dense films.", "g_per_cm3": 6.92}, "thermal_conductivity": {"method": "Calculated by the harmonic theory of Allen and Feldman, in r²SCAN+rVV10 without spin, by our plane-wave PAW DFT code. That relaxed the cell's atoms again at its volume, to 0.003 eV/Å, and found its force constants by perturbation theory, at 500 eV and Γ. They were interpolated to 4×4×4 wavevectors, with the long-ranged forces of the Born charges. A mode's diffusivity sums its couplings to the others by the heat flux, and we gave that sum's delta function a Gaussian's standard deviation of 1.2 meV, which is four spacings of the lower half of the modes. The modes have Bose–Einstein statistics, and the structure is frozen at every temperature. Anharmonicity, the long free paths of sound waves, any electrons' heat and a film's interfaces are left out.", "known_error": "It usually reads low, and it failed its check on films. For about 55 bulk oxide glasses at room temperature, it gave a median 0.8 of the measured value, and 0.65 to 1.1 for eight in ten. About a quarter of those were measured as diffusivities, which we multiplied by our own heat capacities. For 19 oxide and nitride films the median was 0.8 too, but that range was 0.5 to 1.6, and it predicted the changes between one laboratory's films no better than assuming none. In–Zn and In–Ga–Zn oxides read 0.45 to 0.75, and no oxide of Hf or Zr could be checked. Other temperatures are nearly unchecked, and the cold values can be much lower still, as Si₃N₄'s was at 100 K.", "cautions": ["Some of these results are doubtful; see the notes after them."], "at_300_k_w_per_m_k": 1.04, "along_x_y_and_z_at_300_k_w_per_m_k": [0.987, 1.01, 1.12], "by_temperature_w_per_m_k": {"100 K": 0.495, "150 K": 0.703, "200 K": 0.854, "250 K": 0.962, "300 K": 1.04, "400 K": 1.13, "500 K": 1.18, "600 K": 1.21}, "notes_on_the_results": {"cautions": ["In this cell, some interpolated modes away from Γ are imaginary, and are left out."]}}, "dielectric_response": {"method": "Perturbation theory in r²SCAN+rVV10 by our DFT code, on a shifted 2×2×2 mesh, with the ions' part from the harmonic modes at Γ. One soft mode can dominate that part in a cell.", "known_error": "These weren't themselves checked against measurements. In 356 oxide cells both constants were a median 2% above those of a method in VASP, whose static constant erred by about 25% against measured oxides. That one was 1.6 to 1.8 times too high for five of nine films with much La or Zr, and only 0.4 to 0.6 of the four highest measured constants, those of Nb₂O₅, SrTa₂O₆, LaLuO₃ and a bismuth borate.", "electronic_dielectric_constant": 4.83, "static_dielectric_constant": 27.6, "mean_born_charges_e": {"Hf": 5.05, "O": -2.59, "Ta": 5.56, "Zr": 5.3}}, "notes_on_the_results": {"remarks": ["1 of the 6 melts showed Bragg peaks at first, and ended amorphous only when cooled again, faster."]}, "run_times": ["r²SCAN+rVV10 relaxation, perturbation theory with a field and Allen–Feldman sums in our DFT code (97 atoms): 616 s on 16 vCPUs (AMD EPYC)."]}